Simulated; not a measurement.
{"series": "Li through sheets with one metal vacancy", "what_changes": "the sheet", "about": "These values are gathered from the members' own records, and the series may have further members that aren't given here. A pair of members is compared in the methods that have both. The methods disagree on it if two put it in opposite orders, each by more than any stated margin, and it's otherwise too close to tell if one is within that margin. Signs are counted likewise. A percentage is null where the mean size is within the margin. Agreement between methods doesn't show that they're right.", "quantities": [{"quantity": "the barrier for one neutral atom to pass through, from where it lands on the upper face (0 where it falls into the opening; a low one can hide a deep trap, as it leaves out the energy to get away), in eV", "methods_and_checks": ["Plane-wave PAW DFT in our DFT code, on a neutral, free-standing sheet. r²SCAN+rVV10 (in TaS₂ and NbS₂, rev-vdW-DF2) relaxed the minima and paths, which the learned potential PET-MAD-S 1.6 proposed, and the other functionals are single points at its structures. The barriers are unchecked, as we found no measured one for a metal's passage through a known opening. Against related measurements, mostly on supported sheets or bulk crystals, r²SCAN+rVV10 missed two of our marks. Taking a top under the free atom's energy plus 0.3 eV as passable, it gave 4 of 5 reported outcomes (3 of them inferred with DFT's help), but not the only one that was blocked, Au at bilayer silica. For K on graphene it gave a binding 46% (0.46 eV) stronger, and a height just over 7% lower, than those on graphite, against marks of 25% and 7%. It met our marks on 6 bond lengths in graphene's holes (1.2% off on average; 4 are EXAFS fits of N-doped carbon powders) and on adatoms' sites and magnetism (5 of 6 right, but not Co's site). The search can miss a lower path or minimum. A second one, with other random starts and twice the effort, moved 5 of 58 random cases' barriers by over 0.1 eV: one down by 0.4 eV (53%), and four up by 8 to 14%. Another learned potential led DFT to a barrier over 0.1 eV lower in 2 of 27 (by 4 to 5%), and to such a deeper minimum in 1 of 28 (by 7% of its binding). Cells about twice as large moved 10 barriers by 0.05 eV on average (1.5% of their mean, but 45% of the smallest), and their binding energies by up to 7%, though the cases that depend most on the k-mesh weren't among them. In 4 cases VASP, on the same structures, differed by up to 0.02 eV in the barrier (at most 8%) and up to 0.13 eV in the binding energy (29% of that one)."], "members": [{"member": "monolayer 1H-MoSe₂", "note": "From above the atom relaxes as far as it does from below, so no barrier was found on the way in. What holds it back is the depth of its minimum. Another drop stopped further out, at a height of 3.2 Å and 1.2 eV higher in r²SCAN+rVV10, and the hop in from there wasn't climbed. In r²SCAN+rVV10 the opening holds the atom 2.4 eV more tightly than the perfect sheet does, so getting away costs more than passing.", "r²SCAN+rVV10": 0.0}, {"member": "monolayer 1H-MoS₂", "note": "A trap lies on the path, out of which the atom has to climb about 0.7 eV in r²SCAN+rVV10, more than the barrier from above. A negative barrier means that those single points put the top's structure under the landing's, so that they show no barrier at that structure. In r²SCAN+rVV10 the opening holds the atom 2.6 eV more tightly than the perfect sheet does, so getting away costs more than passing.", "r²SCAN+rVV10": 0.01, "HSE06+rVV10": -0.04, "rev-vdW-DF2": 0.01, "RPBE": 0.0}, {"member": "monolayer 1H-MoTe₂", "note": "A trap lies on the path, out of which the atom has to climb about 1.2 eV in r²SCAN+rVV10, more than the barrier from above. In r²SCAN+rVV10 the cell's moment is 5 μB at the upper landing and 3 at the top, so the barrier assumes that the spin changes freely on the way. In r²SCAN+rVV10 the opening holds the atom 1.7 eV more tightly than the perfect sheet does, so getting away costs more than passing.", "r²SCAN+rVV10": 0.48, "HSE06+rVV10": 0.43, "rev-vdW-DF2": 0.36, "RPBE": 0.35}, {"member": "monolayer 1H-TaS₂", "note": "A trap lies on the path, out of which the atom has to climb about 0.6 eV in rev-vdW-DF2, more than the barrier from above.", "rev-vdW-DF2": 0.26, "RPBE": 0.29}, {"member": "monolayer 1H-WSe₂", "note": "A trap lies on the path, out of which the atom has to climb about 1.0 eV in r²SCAN+rVV10, more than the barrier from above. On the way from below the atom meets a trap, out of which it has to climb about 1.0 eV in r²SCAN+rVV10, more than the barrier from that side. A negative barrier means that those single points put the top's structure under the landing's, so that they show no barrier at that structure. In r²SCAN+rVV10 the opening holds the atom 2.9 eV more tightly than the perfect sheet does, so getting away costs more than passing.", "r²SCAN+rVV10": 0.02, "HSE06+rVV10": -0.03, "rev-vdW-DF2": 0.04, "RPBE": 0.03}, {"member": "monolayer 1H-WS₂", "note": "A trap lies on the path, out of which the atom has to climb about 0.8 eV in r²SCAN+rVV10, more than the barrier from above. A negative barrier means that those single points put the top's structure under the landing's, so that they show no barrier at that structure. In r²SCAN+rVV10 the opening holds the atom 2.9 eV more tightly than the perfect sheet does, so getting away costs more than passing.", "r²SCAN+rVV10": 0.04, "HSE06+rVV10": -0.03, "rev-vdW-DF2": 0.04, "RPBE": 0.03}, {"member": "monolayer 1T-PtSe₂", "note": "A trap lies on the path, out of which the atom has to climb about 1.3 eV in r²SCAN+rVV10, more than the barrier from above.", "r²SCAN+rVV10": 0.54, "HSE06+rVV10": 0.46, "rev-vdW-DF2": 0.52, "RPBE": 0.54}]}, {"quantity": "the atom's binding energy in the deepest minimum that was found at the opening with the sheet's atoms in their places, from the free atom (positive where it binds), in eV", "methods_and_checks": ["Plane-wave PAW DFT in our DFT code, on a neutral, free-standing sheet. r²SCAN+rVV10 (in TaS₂ and NbS₂, rev-vdW-DF2) relaxed the minima and paths, which the learned potential PET-MAD-S 1.6 proposed, and the other functionals are single points at its structures. The barriers are unchecked, as we found no measured one for a metal's passage through a known opening. Against related measurements, mostly on supported sheets or bulk crystals, r²SCAN+rVV10 missed two of our marks. Taking a top under the free atom's energy plus 0.3 eV as passable, it gave 4 of 5 reported outcomes (3 of them inferred with DFT's help), but not the only one that was blocked, Au at bilayer silica. For K on graphene it gave a binding 46% (0.46 eV) stronger, and a height just over 7% lower, than those on graphite, against marks of 25% and 7%. It met our marks on 6 bond lengths in graphene's holes (1.2% off on average; 4 are EXAFS fits of N-doped carbon powders) and on adatoms' sites and magnetism (5 of 6 right, but not Co's site). The search can miss a lower path or minimum. A second one, with other random starts and twice the effort, moved 5 of 58 random cases' barriers by over 0.1 eV: one down by 0.4 eV (53%), and four up by 8 to 14%. Another learned potential led DFT to a barrier over 0.1 eV lower in 2 of 27 (by 4 to 5%), and to such a deeper minimum in 1 of 28 (by 7% of its binding). Cells about twice as large moved 10 barriers by 0.05 eV on average (1.5% of their mean, but 45% of the smallest), and their binding energies by up to 7%, though the cases that depend most on the k-mesh weren't among them. In 4 cases VASP, on the same structures, differed by up to 0.02 eV in the barrier (at most 8%) and up to 0.13 eV in the binding energy (29% of that one)."], "members": [{"member": "monolayer 1H-MoSe₂", "r²SCAN+rVV10": 4.02, "HSE06+rVV10": 4.09, "rev-vdW-DF2": 3.84, "RPBE": 3.61}, {"member": "monolayer 1H-MoS₂", "r²SCAN+rVV10": 4.5, "HSE06+rVV10": 4.78, "rev-vdW-DF2": 4.21, "RPBE": 3.97}, {"member": "monolayer 1H-MoTe₂", "r²SCAN+rVV10": 3.21, "HSE06+rVV10": 3.29, "rev-vdW-DF2": 3.0, "RPBE": 2.87}, {"member": "monolayer 1H-TaS₂", "rev-vdW-DF2": 4.03, "r²SCAN+rVV10": 4.19, "RPBE": 3.96}, {"member": "monolayer 1H-WSe₂", "r²SCAN+rVV10": 4.09, "HSE06+rVV10": 4.3, "rev-vdW-DF2": 3.78, "RPBE": 3.56}, {"member": "monolayer 1H-WS₂", "r²SCAN+rVV10": 4.37, "HSE06+rVV10": 4.59, "rev-vdW-DF2": 4.11, "RPBE": 3.86}, {"member": "monolayer 1T-PtSe₂", "r²SCAN+rVV10": 3.38, "HSE06+rVV10": 3.02, "rev-vdW-DF2": 3.18, "RPBE": 3.0}], "agreement": {"margin": 0.1, "all methods": {"on_each_member's_sign": {"agree": 7, "disagree": 0}, "on_each_pair's_order": {"agree": 15, "disagree": 1, "too_close_to_tell": 5}}, "rev-vdW-DF2 against r²SCAN+rVV10": {"on_each_member's_sign": {"agree": 7, "disagree": 0}, "on_each_pair's_order": {"agree": 17, "disagree": 0, "too_close_to_tell": 4}, "mean_difference": -0.23, "mean_absolute_difference_as_percent_of_the_mean_size": 5.8, "mean_absolute_difference_in_changes_between_members_as_percent_of_their_mean_size": 12.1}, "RPBE against r²SCAN+rVV10": {"on_each_member's_sign": {"agree": 7, "disagree": 0}, "on_each_pair's_order": {"agree": 17, "disagree": 0, "too_close_to_tell": 4}, "mean_difference": -0.419, "mean_absolute_difference_as_percent_of_the_mean_size": 10.6, "mean_absolute_difference_in_changes_between_members_as_percent_of_their_mean_size": 23.4}, "HSE06+rVV10 against r²SCAN+rVV10": {"on_each_member's_sign": {"agree": 6, "disagree": 0}, "on_each_pair's_order": {"agree": 13, "disagree": 1, "too_close_to_tell": 1}, "mean_difference": 0.0833, "mean_absolute_difference_as_percent_of_the_mean_size": 5.2, "mean_absolute_difference_in_changes_between_members_as_percent_of_their_mean_size": 39.8}}}]}